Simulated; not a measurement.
{"formula": "Na2NiGaF7", "space_group": "Imma", "property": "band gap", "method": {"name": "HSE06, without phonons or spin–orbit coupling", "program": "dft", "known_error": "In our tests on 44 magnetic insulators of 3d metals, HSE06 missed the measured gap, mostly an edge of absorption, by 0.7 eV on average, and was usually too wide."}, "notes": ["Excitations within a partly filled d shell can absorb light far below this gap.", "The remaining notes are on the crystal's structure and ground state.", "r²SCAN+U can choose the wrong magnetic order, or give one to a crystal that really has none."], "structure": {"cell": {"a": 7.131, "b": 10.194, "c": 7.409}, "sites": [["Na", "4a", 0, 0, 0], ["Na", "4c", 0.25, 0.25, 0.25], ["Ni", "4d", 0.25, 0.25, 0.75], ["Ga", "4b", 0, 0, 0.5], ["F", "4e", 0, 0.25, 0.8609], ["F", "8h", 0, 0.0881, 0.2721], ["F", "16j", 0.196, 0.115, 0.563]], "relaxed_in": "r²SCAN+U (U = 2.4 eV on Ni)", "starting_structure": "a calculated one from the Materials Project"}, "values": {"band_gap_eV": 5.91, "gap_type": "direct", "valence_top_at": "Γ", "conduction_bottom_at": "Γ", "least_direct_gap_eV": 5.91, "sizes_of_the_largest_moments_within_atomic_spheres_μB": {"Ni": 1.75}}, "ground_state": {"method": "r²SCAN+U", "program": "dft", "energy_above_hull_meV_per_atom": 3, "band_gap_eV": 4.9, "magnetic_order": "antiferromagnetic"}, "run_times": {"this_property": ["HSE06 single point with band energies (22 atoms, 3×3×3 k-mesh, bands at 4 k-points, spin-polarised): 75 s on 16 vCPUs (AMD EPYC)."]}}